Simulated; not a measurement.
{"formula": "BaAg2PdF6", "space_group": "C2/m", "property": "point defect", "of": {"defect": "F vacancy", "site": ["F", "4e", 0.25, 0.25, 0]}, "method": {"name": "r²SCAN supercell at one k-point, searched from several starting structures in PBEsol, corrected for its size, and set against HSE06's band edges", "program": "VASP 6.6.1, with our DFT code for the band edges and the permittivity, and pydefect 0.10.1 for the correction", "known_error": "Seven anion vacancies' levels were 0.6 eV from measured ones on average; formation energies were 0.5 eV off for Schottky and Frenkel pairs, nearly all in halides, and a like calculation of neutral oxygen vacancies was 0.8 eV off."}, "notes": ["In such a compound of Pd, HSE06's gap may be too wide as well as too narrow, and the levels' depths err with it. The edges' error also passes into the formation energies of charged states, and of those with a shallow or localised carrier.", "The remaining notes are on the crystal's structure and ground state.", "r²SCAN puts Cu's and Ag's filled d levels too high, so such a compound's gap is typically 1 to 2 eV too narrow, and can close."], "caution": "Some of these results are doubtful; see the notes after them.", "values": {"host_band_gap_eV": 3.29, "stable_charges": [1, 0], "further_charges_may_be_stable": true, "transition_levels": [{"charges": "+1/0", "above_valence_band_eV": null, "below_conduction_band_eV": null}], "formation_energy_with_fermi_level_at_valence_band_top_eV": {"+1": -0.46, "0": null}, "formation_energy_with_fermi_level_in_mid_gap_eV": 1.19, "growth_for_these_energies": {"favours_the_defect": "most", "chemical_potentials_from_elements_at_0_K_eV": {"F": -2.01}, "in_equilibrium_with": ["the phases into which the crystal would decompose, in its place", "solid AgF from our own calculations", "solid Ag₅F₄ from our own calculations"]}, "opposite_growth": {"chemical_potentials_from_elements_at_0_K_eV": {"F": -1.99}, "in_equilibrium_with": ["the phases into which the crystal would decompose, in its place", "solid AgF from our own calculations", "solid Ag₂PdF₄ (structure by analogy)", "solid Ba₂PdF₆ from the Materials Project", "solid BaPdF₆ (structure by analogy)"], "adds_to_formation_energy_eV": 0.02}}, "structure": {"cell": {"a": 9.145, "b": 5.772, "c": 6.689, "beta": 114.13}, "sites": [["Ag", "4i", 0.213, 0, 0.6998], ["Ba", "2a", 0, 0, 0], ["Pd", "2d", 0, 0.5, 0.5], ["F", "4e", 0.25, 0.25, 0], ["F", "8j", 0.0815, 0.2552, 0.3659]], "relaxed_in": "r²SCAN", "starting_structure": "a calculated one from the Alexandria database"}, "ground_state": {"method": "r²SCAN", "program": "our DFT code", "energy_above_hull_meV_per_atom": 66, "magnetic_order": "none"}, "notes_on_the_results": {"notes": ["Charges from +1 to −1 were calculated, in a supercell of 60 atoms whose images lie 9.9 Å apart. There, at one mean-value k-point, away from Γ, VASP relaxed six defect structures with PBEsol, and then, with r²SCAN, the best at each charge that the defect held. A relaxation stops, often at its first step in the second functional, once it is predicted to gain under 4 meV more in the first or 8 meV in the second, and that gain is counted. One that runs out of steps may have up to 50 meV left. The size correction (after Kumagai and Oba) uses a static permittivity of 6.7 to 9.4 by axis. Of two sites it is on the one that is lowest at a charge of +1, by 1.20 eV in PBEsol. Its other charges were started only there, and on another site its levels may differ.", "Aligned by the mean electrostatic potential, HSE06's valence-band top lies 0.98 eV below r²SCAN's, and its conduction-band bottom 0.90 eV above r²SCAN's, whose gap is 1.41 eV with the supercell's settings. Unless it is said below, a deep level stays put while those edges move, so its depth changes by that edge's shift.", "The level (+1/0) isn't settled: at a charge of 0, not every starting structure settled in the search for a distortion that traps its electron. It isn't known whether the defect can turn negative.", "At a charge of +1, its 2 nearest Ag (at first 2.38 Å away) move about 0.15 Å outwards, its 2 nearest Ba (at first 2.70 Å away) move about 0.15 Å outwards, and its 2 nearest F (at first 2.89 Å away) move about 0.45 Å inwards.", "These energies put the crystal 66 meV per atom above its competing phases of other formulas, so it is taken as level with them, which narrows the chemical potentials' range or fixes them.", "These further numbers aren't settled. At a charge of 0 the search for a trapped electron found one that is bound by 1.52 eV, but its level reached the gap's other edge, where this method can't follow it. The distortion that traps the electron costs 0.83 eV, so that its light would peak at 0.94 eV. With a calculated band mass of 2.3 free-electron masses, a hydrogen-like model would bind the electron at a charge of 0 by roughly 0.46 eV, though it doesn't hold for so tight an orbit.", "These numbers aren't settled, and are only for information. With the Fermi level at the valence-band top, the formation energy came out at 2.58 eV or less at a charge of 0. A bound isn't a run's energy, but that of the next charge with a weakly bound carrier added.", "F₂ is taken as no richer than at 1000 K and 1 bar, and all else is at 0 K. With the Fermi level less than 0.46 eV above the valence-band top its energy is below zero, so it would form until it had pushed the Fermi level back. No growth is in equilibrium with so unstable a crystal. Its own atoms' chemical potentials are on average 0.07 eV higher than those that are used, and one element's may be many times that, which would shift the formation energies, but not the levels."]}, "run_times": {"this_property": ["Our DFT code, r²SCAN single point (10 atoms, 60 k-points): 12 s on 4 vCPUs (Intel Xeon).", "Our DFT code, HSE06 single point with band energies (10 atoms, 60 k-points, bands at 3 k-points): 2.1 min on 16 vCPUs (Intel Xeon).", "Our DFT code, r²SCAN single point with band energies (10 atoms, 144 k-points, bands at 4 k-points): 13 s on 4 vCPUs (Intel Xeon).", "Our DFT code, r²SCAN DFPT Γ-point phonons, permittivity and Born charges with their ground state (10 atoms, 96 k-points, further k-points of its own for the field's response): 77 s on 16 vCPUs (Intel Xeon).", "pydefect, finite-size charge corrections, 8 runs: 1 to 3 s each on 4 vCPUs, summing to 16 s.", "Its runs, timed or not, include those on the perfect crystal, and any on an element, but not those behind its hull of competing phases."]}}